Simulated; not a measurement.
{"formula": "Rh2ZrSi", "space_group": "Cmcm", "property": "Bader charges", "method": {"name": "r²SCAN, with Bader's analysis of the density", "program": "our DFT code", "known_error": "In our tests on over 100 crystals, our DFT code's and VASP's mean charges of an element differed by 0.01 e in the median, and by about 0.3 e at most, in perchlorates, where our DFT code's match a calculation with all the electrons."}, "notes": ["A Bader charge is not an oxidation state: in a salt it's usually smaller, and in an alloy it also counts how the atoms share the space.", "Our own script averages the atoms' charges, and gives any maximum of the density on a bond between two like atoms of a non-metal or metalloid to those atoms.", "Electrons between the atoms, as in an electride, count as an atom's unless the density has a maximum there."], "structure": {"cell": {"a": 3.603, "b": 9.824, "c": 6.933}, "sites": [["Rh", "8f", 0, 0.14, 0.0491], ["Zr", "4c", 0, 0.4439, 0.25], ["Si", "4c", 0, 0.7257, 0.25]], "relaxed_in": "r²SCAN", "starting_structure": "a calculated one from the Open Quantum Materials Database"}, "values": {"mean_charges_e": {"Rh": -1.04, "Zr": 1.74, "Si": 0.35}, "mean_basin_volumes_Å3": {"Rh": 18.4, "Zr": 13.1, "Si": 11.5}}, "ground_state": {"method": "r²SCAN", "program": "our DFT code", "energy_above_hull_meV_per_atom": 22, "magnetic_order": "none"}, "run_times": {"this_property": ["Our DFT code, r²SCAN single point with Bader charges (8 atoms, 750 k-points): 40 s on 4 vCPUs (AMD EPYC)."]}}